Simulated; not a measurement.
{"formula": "C26H30N4S4", "space_group": "P-1", "property": "refractive index and optical absorption", "method": {"name": "r²SCAN+rVV10 by independent particles, moved to HSE06's gap, without excitons, local fields, phonons or spin–orbit coupling", "program": "dft", "known_error": "In our tests on three crystals of molecules or rare-gas atoms the refractive index was 6 to 9% too high, partly because their relaxed cells are denser than the measured ones."}, "notes": ["Local fields, which are strong in a molecule or a molecular ion, would lower the index most along its bonds, and can halve the birefringence.", "The onsets rest on HSE06's gap, which is too narrow in such crystals, and leave out excitons, which lower a real edge and so take back much of that error, or reverse it. In our two tests, that gap lay 0.3 and 0.4 eV above the measured edge of absorption.", "Coordinates of k are in the reciprocal axes of the conventional cell.", "The remaining notes are on the crystal's structure and ground state.", "In a crystal of molecules, the gap in r²SCAN+rVV10 was typically 35 to 45% narrower than by G₀W₀ in our tests."], "values": {"refractive_index_at_long_wavelengths": 1.93, "electronic_permittivity": 3.74, "refractive_index_at_589_nm": 2.14, "refractive_index_at_589_nm_by_polarisation": {"at 65° from a": 1.61, "at 30° from b": 2.13, "at 19° from c": 2.57}, "birefringence_at_long_wavelengths": 0.565, "birefringence_at_589_nm": 0.958, "abbe_number": null, "onset_of_direct_absorption_at_1_per_μm_eV": 2.61, "onset_above_band_gap_eV": 0.01, "onset_of_direct_absorption_at_10_per_μm_eV": 2.61, "direct_absorption_at_589_nm_per_μm": 0, "efficiency_of_an_ideal_solar_cell_0.5_μm_thick_by_direct_absorption_percent": 9.3}, "structure": {"cell": {"a": 8.527, "b": 8.644, "c": 9.836, "alpha": 105.12, "beta": 93.24, "gamma": 118.1}, "sites": [["C", "2i", 0.0435, 0.3982, 0.0651], ["C", "2i", 0.0718, 0.5419, 0.8752], ["C", "2i", 0.1138, 0.4381, 0.9437], ["C", "2i", 0.1307, 0.0241, 0.3829], ["C", "2i", 0.1418, 0.5864, 0.7517], ["C", "2i", 0.1847, 0.7135, 0.5788], ["C", "2i", 0.2429, 0.2794, 0.9802], ["C", "2i", 0.2437, 0.0169, 0.2704], ["C", "2i", 0.2783, 0.622, 0.5433], ["C", "2i", 0.3429, 0.9119, 0.2828], ["C", "2i", 0.3535, 0.1874, 0.9635], ["C", "2i", 0.4433, 0.1901, 0.8342], ["C", "2i", 0.4504, 0.9101, 0.1649], ["H", "2i", 0.0233, 0.8849, 0.3744], ["H", "2i", 0.065, 0.1032, 0.3701], ["H", "2i", 0.1559, 0.9526, 0.1626], ["H", "2i", 0.1677, 0.7978, 0.5217], ["H", "2i", 0.2146, 0.0901, 0.492], ["H", "2i", 0.2447, 0.7692, 0.2757], ["H", "2i", 0.2664, 0.0431, 0.9591], ["H", "2i", 0.3477, 0.6169, 0.4551], ["H", "2i", 0.3446, 0.1583, 0.2766], ["H", "2i", 0.3393, 0.1226, 0.7347], ["H", "2i", 0.3562, 0.8467, 0.0602], ["H", "2i", 0.4346, 0.9771, 0.3889], ["H", "2i", 0.458, 0.2525, 0.0627], ["H", "2i", 0.4551, 0.9464, 0.8283], ["H", "2i", 0.467, 0.6665, 0.1618], ["N", "2i", 0.1087, 0.693, 0.6951], ["N", "2i", 0.225, 0.3693, 0.8992], ["S", "2i", 0.1239, 0.2699, 0.1208], ["S", "2i", 0.2724, 0.5052, 0.6608]], "relaxed_in": "r²SCAN+rVV10", "starting_structure": "a measured one from the Crystallography Open Database"}, "ground_state": {"method": "r²SCAN+rVV10", "program": "dft", "energy_above_hull_meV_per_atom": 143, "magnetic_order": "none"}, "notes_on_the_results": {"notes": ["Every transition is moved up by 0.55 eV, which makes the least direct gap 2.61 eV, as in HSE06. That is also its band gap, to within 0.02 eV.", "The transition across r²SCAN+rVV10's least direct gap, at the zone-boundary point k = (0.5, −0.5, 0), is allowed: its Kane energy 2|p|²/m is 1.65 eV, as a mean over polarisations.", "Some polarisation reaches 1 per μm at 2.61 eV, and each has done so by 4.99 eV. But they don't all reach it at once until 5.30 eV.", "Up to 10 eV, the mean ε₂, smoothed by 0.1 eV, has 8 peaks, of which the lowest in energy and the most prominent are 4.3 at 2.8 eV, 2.1 at 3.5 eV, 2.2 at 5.8 eV and 2.8 at 7.0 eV.", "The mean index rises by 0.6053 from 656 to 486 nm, for an Abbe number of 1.9, which doesn't count, since the crystal absorbs at or near those wavelengths.", "Sunlight (AM1.5G) offers 5.0 mA/cm² above the band gap of 2.60 eV, of which a film 500 nm thick on a mirror, with no reflection at its front, absorbs 4.4. With only the radiative loss of a perfect absorber with that gap, a film's efficiency would be 9.3%."]}, "run_times": {"this_property": ["HSE06 single point with band energies (64 atoms, 18 k-points, bands at 9 k-points): 32 s on 32 vCPUs (Intel Xeon).", "r²SCAN+rVV10 single point with independent-particle optics (64 atoms, 48 k-points, 239 bands, k·p interpolation between the k-points): 38 s on 16 vCPUs (AMD EPYC).", "r²SCAN+rVV10 single point with independent-particle optics (64 atoms, 48 k-points, 1 k-point for the optics, 82 empty bands): 37 s on 16 vCPUs (AMD EPYC).", "Together these used 37 vCPU-minutes."]}}